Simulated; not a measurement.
{"material": "amorphous SiO₂/largely crystalline HfO₂ with an oxide layer of 50% Hg and 50% Lu", "family": "dipole layers between amorphous silica and largely crystalline hafnia", "design": {"dopant": "Lu", "codopant": "Hg", "share": 50}, "added_cations_1e14_per_cm2": {"Hg": 3.63, "Lu": 3.63}, "method": "Learned potentials made this structure. NEP89 quenched the two films, and PET-MAD relaxed them, and then, with every mass set to 25 u, melted the middle of the stack at 5000 K, held it at 3200 K for 4.5 ps, cooled it to 1400 K in 9 ps and then to 100 K, and relaxed it. r²SCAN at 500 eV (PAW, Γ point, dipole correction) then relaxed it for up to 12 steps, towards 0.12 eV/Å. Atoms tagged 0 stayed where the potentials put them, and those tagged 2 moved as one body. The undoped stacks' and crystalline oxides' values were calculated beforehand in the DFT code, with the same PAW files. A threshold shift is the vacuum step of a blank, which is the same stack with a layer of HfO₂, less this stack's.", "check_against_measurements": "This method missed its check: for six elements, differences between mean shifts were 0.32 V off, where 0.25 was allowed and predicting no change gives 0.44. That supports a large change's direction, and not its size. The other quantities are unchecked. No measured shift was compared for Hg. No measured shift was compared for Lu.", "limits": "There is no silicon channel, gate metal or fixed charge, and the layer was put at the interface by hand. The potentials have no explicit long-range electrostatics. PET-MAD's energies favour large dipoles more than r²SCAN's do, so it probably exaggerates differences between layers. The slab's free faces can set its gap. The melt's height is fixed by an assumed volume for each oxide, which the added thickness mostly repeats.", "note": "This is one small glass. Its step scatters from glass to glass by 0.6 to 1.2 V, depending on the layer, so only the mean of many is a prediction. A state's shares are as the DFT code divides it among the atoms, and another division would give other shares.", "zero_of_the_shifts": "The blank only adds HfO₂ to HfO₂, which should shift nothing, yet its vacuum step lies 0.26 ± 0.05 V from that of the stack with no layer, for an unknown cause. So the zero of these shifts is unsure by about that much, and those from the blank were mostly more negative than the measured ones.", "left_out_of_the_mean_because": "the gap was under 0.2 eV", "r2SCAN": {"vacuum_step_hafnia_less_silica_eV": -0.835, "slab_gap_eV": 0.044, "highest_filled_state_shares": {"O": 0.89, "Si": 0.01, "Hf": 0.03, "Lu": 0.05, "Hg": 0.02}, "lowest_empty_state_shares": {"O": 0.94, "Si": 0.01, "Hf": 0.03, "Lu": 0.02, "Hg": 0.01}, "threshold_shift_V": -0.754, "largest_force_left_eV_per_angstrom": 0.675, "dopants": {"Hg": {"effective_coordination_number": 2.26, "oxygen_bond_angstrom": 2.207, "share_of_its_oxygens_on_Si": 0.56, "share_of_its_oxygens_on_Hf": 0.56}, "Lu": {"effective_coordination_number": 6.11, "oxygen_bond_angstrom": 2.257, "share_of_its_oxygens_on_Si": 0.58, "share_of_its_oxygens_on_Hf": 0.54}}, "Si_O_Si_bridges": 40, "oxygens_on_one_Si": 15, "O_O_bonds": 0}, "structure_from_the_learned_potentials": {"cell_angstrom": [10.5, 10.5, 29.0], "elements": "O Si O O Si O O O O O O O Si Si O O Si Si O O Si O O O O O O Si Si O Si Si O Si Si Si O Si O O O Si Si O O O O O Si Si O O Si Si O O O O O O Si O O O O Si O O O O Si O O O O Hf O O Hf O O O O O O O Hf O O O O O O Hf O O O O Hf O O O Hf Hf O O Hf Hf O O O O O O O O Hf O Hf O Hf Hf O Hf O Hf O Hf O Hf Hf O Hf O O Hf O Hf Hf O O Hf O Hf Lu O Hg Lu Hg O O O Hg O O Lu O O O Lu O Hg", "tags": "111010100010011100000100100111111011000101011111000100100001010010110010122222112211112221212122112212111122211111121222122221212111212122211211111111111111111111", "positions_angstrom": [[2.956, 7.026, 12.672], [1.909, 8.197, 12.184], [0.919, 1.521, 14.125], [10.174, 3.996, 5.31], [8.968, 2.412, 10.501], [6.128, 1.006, 5.788], [5.038, 3.54, 10.138], [4.032, 7.667, 8.412], [0.287, 7.834, 7.626], [8.171, 8.088, 7.976], [10.075, 1.682, 11.439], [9.475, 1.37, 5.702], [5.433, 10.312, 6.683], [3.783, 4.312, 9.644], [9.743, 8.446, 9.986], [0.353, 7.774, 12.35], [9.619, 8.668, 8.376], [2.504, 10.096, 6.944], [2.319, 4.42, 5.689], [2.261, 8.677, 6.142], [0.765, 8.012, 6.082], [6.85, 7.13, 9.98], [1.303, 0.606, 6.571], [10.314, 9.224, 5.471], [3.596, 5.718, 10.456], [5.412, 8.695, 6.365], [7.575, 3.194, 5.612], [4.131, 6.018, 12.041], [6.917, 2.122, 15.495], [0.434, 2.701, 16.507], [5.286, 10.449, 11.328], [0.894, 10.299, 14.229], [9.888, 3.654, 9.817], [4.936, 7.294, 7.108], [6.741, 7.798, 11.459], [0.778, 2.98, 14.953], [6.409, 2.52, 7.915], [6.594, 1.3, 8.976], [6.242, 6.45, 7.555], [1.901, 4.114, 14.878], [8.523, 5.543, 8.534], [9.663, 7.476, 11.31], [10.264, 0.127, 6.355], [8.163, 1.449, 9.437], [4.226, 6.174, 15.258], [1.755, 4.35, 19.034], [8.23, 7.597, 12.089], [4.336, 9.52, 10.405], [9.132, 2.937, 6.019], [0.816, 5.0, 5.943], [6.099, 10.469, 8.165], [2.188, 8.263, 10.559], [6.217, 2.586, 6.289], [9.75, 4.507, 8.408], [1.882, 9.585, 13.07], [9.269, 3.171, 7.623], [0.504, 5.069, 7.541], [4.152, 6.164, 6.231], [0.719, 6.55, 5.378], [9.886, 3.513, 14.153], [3.755, 4.588, 6.462], [6.521, 9.4, 11.573], [2.544, 9.824, 8.536], [3.454, 4.271, 8.025], [9.878, 5.922, 10.908], [7.463, 6.754, 8.547], [7.875, 2.962, 11.572], [1.361, 9.932, 15.69], [3.888, 0.28, 6.542], [4.923, 3.544, 5.963], [3.297, 8.737, 9.474], [9.679, 10.195, 7.818], [8.768, 7.29, 15.52], [2.946, 2.347, 21.67], [0.22, 2.339, 21.864], [4.35, 7.588, 22.16], [2.978, 0.59, 23.621], [8.23, 0.591, 23.621], [10.392, 3.604, 18.448], [3.836, 0.571, 20.041], [0.214, 5.835, 21.869], [8.224, 4.09, 23.635], [8.767, 2.458, 18.186], [4.309, 6.014, 18.02], [5.485, 7.0, 12.11], [3.014, 1.1, 17.704], [9.597, 4.086, 22.16], [2.974, 4.087, 23.63], [0.539, 0.584, 23.679], [9.443, 9.15, 17.641], [2.937, 5.833, 21.673], [6.968, 4.164, 19.674], [8.187, 5.833, 21.674], [8.18, 5.823, 19.516], [8.197, 2.349, 21.674], [0.221, 9.334, 21.861], [6.819, 5.959, 17.889], [4.257, 7.589, 20.066], [1.688, 2.338, 23.252], [8.227, 7.586, 23.625], [1.689, 7.381, 19.766], [5.785, 7.593, 23.69], [5.641, 7.625, 18.374], [8.302, 9.2, 15.738], [1.262, 9.438, 18.602], [9.488, 4.197, 20.134], [4.35, 4.09, 22.159], [6.939, 2.341, 23.257], [5.466, 9.338, 21.868], [9.768, 10.046, 14.061], [9.156, 0.54, 20.082], [1.709, 6.463, 17.22], [9.509, 7.593, 19.921], [4.19, 4.153, 19.995], [8.241, 1.103, 15.56], [0.535, 7.587, 23.685], [2.935, 5.202, 16.279], [5.79, 0.59, 23.682], [9.602, 7.584, 22.157], [5.783, 4.09, 23.688], [8.224, 9.368, 19.364], [4.356, 0.591, 22.156], [2.975, 7.586, 23.627], [6.934, 5.839, 23.26], [5.471, 2.342, 21.867], [7.563, 2.073, 19.64], [5.463, 5.841, 21.874], [2.962, 9.239, 19.551], [2.944, 9.337, 21.671], [2.934, 5.841, 19.535], [0.323, 7.57, 18.262], [5.633, 1.33, 15.957], [1.687, 9.334, 23.252], [4.186, 9.015, 17.976], [8.196, 9.337, 21.672], [2.996, 2.45, 19.198], [0.533, 4.085, 23.686], [9.607, 0.586, 22.154], [6.937, 9.338, 23.254], [6.736, 0.209, 19.324], [9.672, 5.668, 18.063], [1.683, 5.834, 23.256], [7.008, 7.66, 19.801], [5.591, 4.223, 18.116], [8.952, 1.581, 13.446], [4.5, 4.614, 12.682], [9.898, 4.762, 12.54], [5.148, 0.443, 17.729], [8.004, 5.431, 15.822], [6.719, 9.14, 14.595], [6.875, 8.966, 17.378], [1.03, 2.01, 19.105], [5.405, 7.714, 14.901], [5.828, 1.178, 10.368], [5.65, 2.31, 18.674], [0.968, 0.62, 17.396], [3.732, 3.668, 17.335], [6.908, 3.637, 16.314], [6.98, 2.507, 13.902], [5.668, 2.862, 12.149], [4.778, 0.869, 12.508], [1.788, 2.86, 10.574]]}, "structure_after_r2SCAN": {"cell_angstrom": [10.5, 10.5, 29.0], "elements": "O Si O O Si O O O O O O O Si Si O O Si Si O O Si O O O O O O Si Si O Si Si O Si Si Si O Si O O O Si Si O O O O O Si Si O O Si Si O O O O O O Si O O O O Si O O O O Si O O O O Hf O O Hf O O O O O O O Hf O O O O O O Hf O O O O Hf O O O Hf Hf O O Hf Hf O O O O O O O O Hf O Hf O Hf Hf O Hf O Hf O Hf O Hf Hf O Hf O O Hf O Hf Hf O O Hf O Hf Lu O Hg Lu Hg O O O Hg O O Lu O O O Lu O Hg", "tags": "111010100010011100000100100111111011000101011111000100100001010010110010122222112211112221212122112212111122211111121222122221212111212122211211111111111111111111", "positions_angstrom": [[3.002, 6.868, 12.641], [1.991, 8.063, 12.151], [1.174, 1.398, 13.836], [10.174, 3.996, 5.31], [9.076, 2.333, 10.375], [6.128, 1.006, 5.788], [5.128, 3.499, 10.102], [4.032, 7.667, 8.412], [0.287, 7.834, 7.626], [8.171, 8.088, 7.976], [10.235, 1.556, 11.212], [9.475, 1.37, 5.702], [5.433, 10.312, 6.683], [3.826, 4.227, 9.631], [9.756, 8.493, 9.994], [0.42, 7.701, 12.333], [9.619, 8.668, 8.376], [2.504, 10.096, 6.944], [2.319, 4.42, 5.689], [2.261, 8.677, 6.142], [0.765, 8.012, 6.082], [6.848, 7.098, 9.979], [1.303, 0.606, 6.571], [10.314, 9.224, 5.471], [3.685, 5.64, 10.446], [5.412, 8.695, 6.365], [7.575, 3.194, 5.612], [4.224, 5.934, 12.007], [7.264, 1.993, 15.345], [0.88, 2.594, 16.229], [5.315, 10.401, 11.338], [1.072, 10.226, 14.107], [9.942, 3.642, 9.791], [4.936, 7.294, 7.108], [6.792, 7.752, 11.448], [1.154, 2.844, 14.664], [6.409, 2.52, 7.915], [6.594, 1.3, 8.976], [6.242, 6.45, 7.555], [2.322, 3.934, 14.581], [8.523, 5.543, 8.534], [9.726, 7.474, 11.271], [10.264, 0.127, 6.355], [8.184, 1.407, 9.364], [4.598, 5.983, 14.958], [2.286, 4.302, 18.442], [8.289, 7.541, 12.064], [4.322, 9.523, 10.419], [9.132, 2.937, 6.019], [0.816, 5.0, 5.943], [6.099, 10.469, 8.165], [2.234, 8.166, 10.532], [6.217, 2.586, 6.289], [9.75, 4.507, 8.408], [2.075, 9.431, 13.053], [9.269, 3.171, 7.623], [0.504, 5.069, 7.541], [4.152, 6.164, 6.231], [0.719, 6.55, 5.378], [10.25, 3.434, 13.922], [3.755, 4.588, 6.462], [6.547, 9.346, 11.569], [2.544, 9.824, 8.536], [3.454, 4.271, 8.025], [9.977, 5.953, 10.774], [7.463, 6.754, 8.547], [8.047, 2.842, 11.52], [1.31, 9.958, 15.649], [3.888, 0.28, 6.542], [4.923, 3.544, 5.963], [3.308, 8.731, 9.459], [9.679, 10.195, 7.818], [9.04, 7.226, 15.252], [3.501, 2.143, 21.341], [0.775, 2.134, 21.536], [4.905, 7.384, 21.831], [3.533, 0.386, 23.292], [8.785, 0.386, 23.292], [10.898, 3.574, 18.068], [4.321, 0.37, 19.589], [0.769, 5.631, 21.54], [8.779, 3.885, 23.307], [9.491, 2.086, 17.86], [4.709, 5.798, 17.672], [5.544, 6.959, 12.128], [3.434, 0.987, 17.391], [10.152, 3.881, 21.831], [3.529, 3.883, 23.302], [1.094, 0.379, 23.351], [9.83, 9.079, 17.342], [3.492, 5.628, 21.344], [7.498, 3.989, 19.343], [8.742, 5.629, 21.346], [8.664, 5.672, 19.213], [8.752, 2.145, 21.346], [0.776, 9.129, 21.532], [7.251, 5.803, 17.596], [4.738, 7.381, 19.733], [2.243, 2.134, 22.923], [8.782, 7.382, 23.296], [2.183, 7.172, 19.281], [6.34, 7.389, 23.361], [6.089, 7.427, 18.092], [8.723, 9.157, 15.456], [1.701, 9.33, 18.294], [9.98, 3.991, 19.774], [4.905, 3.885, 21.831], [7.494, 2.137, 22.928], [6.022, 9.134, 21.539], [9.951, 9.945, 13.817], [9.808, 0.3, 19.681], [2.002, 6.406, 16.622], [9.998, 7.424, 19.554], [4.694, 3.935, 19.65], [8.582, 0.988, 15.387], [1.09, 7.382, 23.356], [3.297, 5.029, 16.0], [6.345, 0.385, 23.354], [10.157, 7.38, 21.828], [6.338, 3.885, 23.36], [8.644, 9.169, 19.144], [4.911, 0.387, 21.827], [3.53, 7.382, 23.298], [7.489, 5.634, 22.931], [6.026, 2.138, 21.538], [8.193, 1.95, 19.33], [6.018, 5.637, 21.545], [3.384, 9.027, 19.218], [3.5, 9.132, 21.343], [3.471, 5.657, 19.291], [0.789, 7.465, 17.844], [5.985, 1.176, 15.806], [2.242, 9.129, 22.923], [4.602, 8.805, 17.651], [8.752, 9.132, 21.344], [3.432, 2.298, 18.895], [1.088, 3.881, 23.357], [10.162, 0.381, 21.826], [7.492, 9.134, 22.925], [7.269, 0.117, 19.34], [10.098, 5.523, 17.706], [2.238, 5.629, 22.927], [7.455, 7.438, 19.536], [6.08, 4.028, 17.831], [9.206, 1.544, 13.199], [4.656, 4.528, 12.626], [10.202, 4.72, 12.336], [5.734, 0.185, 17.602], [8.392, 5.31, 15.514], [6.958, 9.091, 14.588], [7.279, 8.94, 17.301], [1.513, 1.982, 18.905], [5.716, 7.59, 14.791], [5.883, 1.132, 10.392], [6.346, 2.111, 18.292], [0.782, 0.523, 17.413], [4.224, 3.408, 17.024], [7.343, 3.513, 16.123], [7.229, 2.389, 13.777], [5.81, 2.765, 12.1], [4.868, 0.82, 12.542], [1.907, 2.742, 10.526]]}, "run_times": ["melt and quench of 2 cells with the learned potential PET-MAD, 64 runs (162 atoms): 2,402 to 5,779 s each on 4 vCPUs (AMD EPYC, Intel Xeon).", "r²SCAN relaxation, 122 runs (162 atoms): 155 to 1,559 s each on 16 vCPUs (AMD EPYC, Intel Xeon).", "HSE06 single point, 3 runs (162 atoms): 502 to 911 s each on 16 vCPUs (AMD EPYC, Intel Xeon)."]}